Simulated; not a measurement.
{"formula": "Sn5AsTe4", "space_group": "I4/mmm", "property": "optical response and colour of a metal", "method": {"name": "r²SCAN+rVV10", "program": "dft", "known_error": "In our tests on 21 metals, its reflectance near 633 nm missed the measured one by 4 percentage points in the median, but by 19 to 28 in copper, TiN and AuAl₂, and in an earlier test by 38 in VN."}, "notes": ["The spectrum is that of independent particles, without local fields or spin–orbit coupling. The free electrons' damping isn't calculated, but taken as 0.1 eV. The transitions between bands are smeared by 0.1 eV, and their lifetimes, which would smooth peaks and dips, are left out.", "A reflectance is a flat surface's at normal incidence, and the colour is that of its mirror reflection in daylight. They and ε are means over polarisations. The film is free-standing and has that mean ε, and the sunlight is AM1.5G. The sphere is far smaller than the wavelength, and a value for a range is a mean over photon energy. The dip is the lowest clear local minimum from 390 to 750 nm, and its place is only rough.", "The lowest plasmon is taken as the first energy at which ε₁ rises through zero with an ε₂ under 2, or under 5 if that zero is sharp. The strongest peak of energy loss can lie far higher. Over 8 eV ε₁ often grazes zero, so the plasmon can be many eV wide, and another zero could have counted. Its energy hasn't been tested against measurement."], "structure": {"cell": {"a": 4.38, "c": 31.204}, "sites": [["Sn", "2a", 0, 0, 0], ["Sn", "4e", 0, 0, 0.2017], ["Sn", "4e", 0, 0, 0.4098], ["As", "2b", 0, 0, 0.5], ["Te", "4e", 0, 0, 0.1], ["Te", "4e", 0, 0, 0.3015]], "relaxed_in": "r²SCAN+rVV10", "starting_structure": "a calculated one from the Alexandria database"}, "values": {"unscreened_plasma_energy_of_free_electrons_eV": 3.61, "least_unscreened_plasma_energy_over_polarisations_eV": 2.69, "polarisation_of_plasmon_and_onset": "across c", "lowest_plasmon_eV": 15.01, "interband_onset_eV": null, "reflectance_percent": {"450 nm": 71, "550 nm": 76, "633 nm": 78, "650 nm": 77}, "permittivity_at_633_nm": {"ε1": -29, "ε2": 49}, "dip_in_reflectance": {"wavelength_nm": 490, "reflectance_percent": 67}, "interband_ε2": {"0.5 eV": 18, "0.75 eV": 4.8, "1 eV": 13, "1.25 eV": 43, "1.5 eV": 70, "2 eV": 44, "3 eV": 15, "5 eV": 2.5}, "plasmonic_quality_−ε1/ε2_at_633_nm": 0.59, "colour_CIELAB": {"L*": 89, "a*": 2, "b*": 4, "C*": 4}, "sunlight_absorbed_by_an_opaque_piece_percent": 32, "daylight_through_a_10_nm_film_percent": 12, "width_of_hyperbolic_range_eV": 0.0, "absorption_of_a_small_sphere_in_water_um2_per_um3": {"400 to 700 nm": 8.3, "700 to 1350 nm": 1.4}, "mean_interband_ε2_from_800_to_2500_nm": 28}, "ground_state": {"method": "r²SCAN+rVV10", "program": "dft", "energy_above_hull_meV_per_atom": 45, "magnetic_order": "none"}, "notes_on_the_results": {"notes": ["The free electrons' plasma energy is 3.61 eV (4.0 across c and 2.7 along c). The plasmon is given for light polarised across c, where the crystal conducts best. That polarisation's ε₁ first rises through zero at 0.72 eV, but with an ε₂ of 11 that is too damped to count as a plasmon. The lowest zero that is sharp, or has little loss, is the plasmon at 15.01 eV.", "Up to 8 eV, the mean ε₂ of the transitions between bands has local peaks of 84 at 1.6 eV and 5.4 at 6.0 eV. For light polarised across c, the ε₂ of the transitions between bands is already over 1 at 0.3 eV, the lowest energy that is looked at, so no onset is given. A clear window, in which it stays under 1 just above the plasmon, is looked for only where the plasmon lies under 5 eV.", "Between 0.5 and 5 eV, a small sphere of it in water absorbs with its most prominent peak at 4.85 eV, where its cross-section for each volume is 201 μm² per μm³ and ε is −3.3 + 2.4i. The sphere's plasmon needs ε₁ near −3.5 and a small ε₂.", "From 1.65 eV to 1.82 eV, ε₁ is negative for one polarisation and positive for another, and that is the widest of several such stretches. But to count as hyperbolic it has to be larger in size than ε₂ in both, and no such range is 0.05 eV wide. Within that stretch it comes nearest at 1.73 eV, where ε is −22 + 81i across c and 21 + 81i along c."]}, "run_times": {"this_property": ["r²SCAN+rVV10 single point with independent-particle optics (10 atoms, 200 k-points, 156 bands, k·p interpolation between the k-points): 94 s on 4 vCPUs (AMD EPYC)."]}}